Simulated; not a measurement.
{"formula": "Cr2NiPd9", "space_group": "P4/mmm", "property": "orbital make-up of the electronic states", "method": {"name": "r²SCAN, with Löwdin's projections of the states", "program": "our DFT code", "known_error": "In our tests on 61 crystals, our DFT code and VASP agreed within 0.05 eV on a centre and 1 point on a share nine times in ten, but another choice of orbitals often changes a share by 10 to 60% of itself, and typically moves a centre by 0.1 eV, or by 0.3 for an early metal's d and 0.7 for a metal's p."}, "notes": ["Our DFT code projects the states on free atoms' orbitals, made orthogonal by Löwdin's method, and our own script averages over energy, so counts and shares are approximate.", "A shell's centre is the mean energy of the middle 80% of its filled states, over all its element's atoms, and its marks are the means around their 10% and 90% points. Its count includes its share of the bonds, so a formally empty shell has one too.", "Energies are from the Fermi level, and states are counted down to −12 eV, or −17 for Cr 3d. A shell may have gaps between its marks, so its centre is a mean and needn't be a level. Weight in a distant band can pull a mark far out, and the centre too.", "Densities of states are of both spins, and are converged to about 5%, except beside narrow peaks and in dips. Those at the Fermi level are averaged over about 0.1 eV, so beside a steep edge they take in its tail.", "The rest of the states lies in shells that aren't named, such as most elements' outer s, or in no orbital, as between the atoms. Most metals' empty p shells aren't projected on, so their neighbours' counts and shares take in part of that weight.", "The remaining notes are on the crystal's structure and ground state.", "r²SCAN puts the magnetic metals Cr, Fe and Co too low in energy beside many of their compounds, so one that has been made can seem unstable, most of all where that element is among its competing phases.", "r²SCAN can give a metal moments that are too large, or that the real one lacks, and can choose the wrong order."], "structure": {"cell": {"a": 3.871, "c": 11.603}, "sites": [["Cr", "2g", 0, 0, 0.3305], ["Ni", "1a", 0, 0, 0], ["Pd", "1c", 0.5, 0.5, 0], ["Pd", "2e", 0, 0.5, 0.5], ["Pd", "2h", 0.5, 0.5, 0.3314], ["Pd", "4i", 0, 0.5, 0.1629]], "relaxed_in": "r²SCAN", "starting_structure": "a calculated one from the Alexandria database"}, "values": {"filled_shells": {"Cr 3d": {"electrons_per_atom": 4.8, "centre_eV": -1.85, "lower_mark_eV": -4.4, "upper_mark_eV": -0.3}, "Ni 3d": {"electrons_per_atom": 8.7, "centre_eV": -1.89, "lower_mark_eV": -3.9, "upper_mark_eV": -0.5}, "Pd 4d": {"electrons_per_atom": 9.3, "centre_eV": -2.83, "lower_mark_eV": -4.7, "upper_mark_eV": -0.7}}, "states_at_the_fermi_level_per_eV_per_atom": 1.45, "mean_states_per_eV_per_atom_in_ranges_from_the_fermi_level": {"−1.5 to 0 eV": 1.54, "−0.3 to 0 eV": 1.52, "0 to 0.3 eV": 1.08, "0 to 1.5 eV": 0.5}, "shares_at_the_fermi_level_percent": {"Pd 4d": 64, "Cr 3d": 17, "Ni 3d": 13, "the rest": 6}, "states_at_the_fermi_level_per_eV_per_atom_of_its_element": {"Cr 3d": 1.52, "Ni 3d": 2.28, "Pd 4d": 1.23}}, "ground_state": {"method": "r²SCAN", "program": "our DFT code", "energy_above_hull_meV_per_atom": 21, "magnetic_order": "antiferromagnetic"}, "notes_on_the_results": {"notes": ["Within 1.5 eV of the Fermi level the density of states, per eV and atom and averaged over about 0.1 eV, is highest (1.83) at the lower end of that range. Within 1.5 eV of the Fermi level it is lowest (0.27) at the upper end of that range."]}, "run_times": {"this_property": ["Our DFT code, r²SCAN single point with density of states (24 atoms, 7×7×7 k-mesh, 13×13×13 k-mesh for the density of states, spin-polarised): 3.1 min on 16 vCPUs (AMD EPYC)."]}}